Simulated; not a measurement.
{"step": "CHC(O)CF(O)O* → CHCO* + OCFO*", "face": "Cu(111)", "about": "Part of a network of reactions for the thermal atomic layer deposition of Cu on itself. The slab was cut from the crystal at rev-vdW-DF2's lattice (a = 3.608 Å), and is 6.2 Å thick, with its lowest 50% of atoms held. In rev-vdW-DF2's tests of this slab with Cl, CO and an adatom, a finer k-mesh than the energies' moved an energy of adsorption by up to 0.02 eV (1.4%), a wider cell (where the site was the same) by 0.03 eV (2.2%), and more held layers by 0.04 eV (3.0%), where the percentages are of those energies' mean size.", "method": "Plane-wave PAW DFT in our DFT code. rev-vdW-DF2 made the structures and vibrations, from starts that learned potentials proposed, and r²SCAN+rVV10, optB88-vdW and RPBE are single points on those structures. optB88-vdW is close kin to rev-vdW-DF2, so their agreement shows little, and RPBE has no dispersion, so it binds large fragments too weakly. A star marks what is adsorbed. Each fragment is alone in its cell on a clean face, where a film that grows is crowded and rough. Energies are electronic, with no zero-point energy unless they say so. The slab is Cu64, with its lowest 32 atoms held, in a cell of 0.90 nm² by 22.5 Å, with a dipole correction. Its k-mesh is 2×2 shifted for structures and 4×4 shifted for energies, which are extrapolated from a Gaussian smearing of 0.2 eV. Each energy had a search for lower electronic states. rev-vdW-DF2's also tested for a magnet, and the other methods have spin only where it found one. Wavenumbers are with the slab held still, so by the reduced mass the stretch of a bond to one of its atoms is too low, by up to about half where that atom is much the lighter. Reactants and products are each at their lowest found, and apart, from runs that aren't among those timed here. Atoms count as bonded within 1.22 times the sum of their covalent radii plus 0.1 Å, and hollows of different stacking aren't told apart.", "search": "The learned potential PET-MAD began 18 scans and 40 guesses with the bonds half made, and refined the lowest, which it also tried at 24 other places. Another learned potential climbed from 32 copies of the lowest tops. DFT tried 4 of the lowest paths, and a lower one may exist. Moves between sites and conformers are taken to be faster than the step. One calculator jumped between all these structures, which is the likely cause of any warning on its trajectory's energy.", "known_errors": ["Against 15 barriers of small molecules on Ru, Rh, Ir and NiAl, derived from measurements (three are those of functionals that match molecular beams, one of them RPBE), the mean absolute error was 0.41 eV (46% of the mean size) in rev-vdW-DF2, 0.50 (55%) in r²SCAN+rVV10, 0.35 (39%) in optB88-vdW and 0.16 (18%) in RPBE. On average rev-vdW-DF2 put the 7 from the gas 0.56 eV (77%) too low, the 5 splittings on the surface 0.29 eV (31%) too low and the 3 recombinations 0.28 eV (22%) too high. In rev-vdW-DF2, 29 differences between them of over 0.2 eV (0.87 on average) were 58% off, and 86% had the right sign. So rev-vdW-DF2 missed our pass mark (0.2 eV and 25%, with differences under 50% off and 85% right in sign). RPBE met it. Trends between faces are barely tested. No measured case had a halogen, a precursor or a large ligand, or was on Mo or a silicide.", "A random 162 steps were searched again on PET-MAD alone, about three times as hard and from another seed. In rev-vdW-DF2 its top was over 0.1 eV lower (about 14% of a typical barrier) in 24, and that much higher in 11. Only 10 of the lower ones were converged saddles that lead to the products, and those were at most 0.5 eV lower.", "As a test of the program alone, VASP made r²SCAN+rVV10 single points on the same structures for 1099 steps of smaller fragments without spin. Its barriers differed from our DFT code's by a mean 0.004 eV (0.6% of their mean size), and by at most 0.03."], "outcome": "The top is a saddle that was converged on DFT's forces, with a negative curvature along its mode. DFT relaxations from its two sides gave the structures before and after it. Those could stop at 0.05 eV/Å, so either may be a shelf and no true minimum.", "top_above_the_reactants_eV": {"rev-vdW-DF2": 0.49, "r²SCAN+rVV10": 0.51, "optB88-vdW": 0.5, "RPBE": 0.57, "range": "0.08 eV, 15% of their mean size (0.02 eV without RPBE)"}, "reaction_energy_eV": {"rev-vdW-DF2": -1.49, "r²SCAN+rVV10": -1.42, "optB88-vdW": -1.53, "RPBE": -1.99, "range": "0.57 eV, 35% of their mean size (0.11 eV without RPBE)", "signs": "agree"}, "rates": {"about": "By transition-state theory, at kT/h over the highest in free energy of the top and the two sides, with no tunnelling, diffusion or count of equivalent paths. Where two fragments meet, a constant is per site, and is to be multiplied by both coverages. The adsorbate's atoms vibrate harmonically on a rigid slab, with imaginary modes and those under 50 cm⁻¹ raised to that, which understates the entropy of what is loosely bound.", "°C": [200, 300, 400], "forward": {"rev-vdW-DF2_zero_point_change_to_the_top_eV": -0.05, "rev-vdW-DF2_prefactor_over_the_top_at_300_°C_per_s": "5.7e+12", "log10_rate_constant_per_s": {"rev-vdW-DF2": [8.1, 8.9, 9.5], "r²SCAN+rVV10": [7.9, 8.8, 9.4], "optB88-vdW": [7.9, 8.8, 9.4], "RPBE": [7.2, 8.2, 8.9], "range": [0.9, 0.7, 0.6], "range_without_RPBE": [0.2, 0.1, 0.1]}}, "backward": {"rev-vdW-DF2_zero_point_change_to_the_top_eV": -0.06, "rev-vdW-DF2_prefactor_over_the_top_at_300_°C_per_s": "2.9e+10", "log10_rate_constant_per_s": {"rev-vdW-DF2": [-9.9, -6.3, -3.9], "r²SCAN+rVV10": [-9.3, -5.9, -3.5], "optB88-vdW": [-10.5, -6.9, -4.3], "RPBE": [-16.1, -11.5, -8.3], "range": [6.8, 5.6, 4.8], "range_without_RPBE": [1.2, 1.0, 0.8]}}}, "in_rev-vdW-DF2": {"apart": {"CHC(O)CF(O)O*": "C to 2 Cu; O to 3 Cu; O to 2 Cu", "CHCO*": "C to 2 Cu", "OCFO*": "O to 1 Cu (×2)"}, "along_the_path": {"before": {"eV_against_the_top_on_the_structures_mesh": -0.24, "parting_C3–C5_Å": 1.58, "bonded": "C to 3 Cu; C to 1 Cu; O to 1 Cu (×2); O to 2 Cu"}, "top": {"eV_against_the_top_on_the_structures_mesh": 0.0, "parting_C3–C5_Å": 1.89, "bonded": "C to 3 Cu; C to 1 Cu; O to 2 Cu; O to 1 Cu (×2)"}, "after": {"eV_against_the_top_on_the_structures_mesh": -2.15, "parting_C3–C5_Å": 3.77, "bonded": "C to 2 Cu; O to 1 Cu (×2)"}}, "at_the_top": {"bonds_to_the_slab_Å": {"C1–Cu(s)": [1.99, 2.15, 2.25], "C3–Cu(s)": [2.12], "O4–Cu(s)": [2.14, 2.22], "O6–Cu(s)": [1.94], "O7–Cu(s)": [1.91]}, "own_bonds_Å": {"C1–H2": 1.11, "C1–C3": 1.4, "C3–O4": 1.28, "C3–C5": 1.89, "C5–O6": 1.31, "C5–O7": 1.32, "C5–F8": 1.39}, "bader_charge_e": -1.68, "bader_charges_e": {"C1": -0.38, "H2": 0.08, "C3": 0.62, "O4": -1.08, "C5": 1.87, "O6": -1.11, "O7": -1.07, "F8": -0.61}, "work_function_eV": {"clean": 5.02, "with_it": 6.09}, "d_band_centre_of_the_bonded_atoms_when_clean_eV": -2.44, "largest_move_of_a_slab_atom_Å": 0.21, "wavenumbers_cm-1": "550i 77 101 121 186 207 223 287 293 324 385 442 551 618 627 660 698 861 992 1054 1106 1198 1373 2913", "structure_Å": "C1 0.00 0.00 1.49; H2 0.81 0.49 2.06; C3 -0.23 -1.32 1.87; O4 -1.27 -2.06 1.70; C5 1.33 -2.26 2.39; O6 2.37 -1.55 2.02; O7 1.09 -3.45 1.89; F8 1.17 -2.24 3.76; Cu(s) -1.12 0.90 0.12; Cu(s) 0.28 -1.31 -0.19; Cu(s) 1.47 0.88 0.03; Cu(s) -1.10 -3.58 0.10; Cu(s) -2.43 -1.37 0.04; Cu(s) 2.81 -1.37 0.14; Cu(s) 1.48 -3.65 0.03"}}, "run_times": ["a search for a fragment's poses with the learned potential PET-MAD (72 atoms): 712 s on 16 vCPUs (AMD EPYC).", "a search for a step's saddles with the learned potential PET-MAD (72 atoms): 1,384 s on 16 vCPUs (AMD EPYC).", "rev-vdW-DF2 search for a saddle and its ends in our DFT code, with the learned potential PET-MAD choosing the steps, 2 runs (72 atoms): 450 to 723 s each on 16 vCPUs (AMD EPYC, Intel Xeon).", "rev-vdW-DF2 relaxation of a slab in our DFT code (64 atoms): 33 s on 16 vCPUs (AMD EPYC).", "rev-vdW-DF2 single point on a slab in our DFT code, with a search for lower electronic states, 3 runs (64 to 72 atoms): 61 to 512 s each on 16 vCPUs (AMD EPYC, Intel Xeon).", "r²SCAN+rVV10 single point on a slab in our DFT code, with a search for lower electronic states, 2 runs (64 to 72 atoms): 156 to 794 s each on 16 vCPUs (AMD EPYC, Intel Xeon).", "optB88-vdW single point on a slab in our DFT code, with a search for lower electronic states, 2 runs (64 to 72 atoms): 51 to 56 s each on 16 vCPUs (AMD EPYC).", "RPBE single point on a slab in our DFT code, with a search for lower electronic states, 2 runs (64 to 72 atoms): 42 to 165 s each on 16 vCPUs (AMD EPYC, Intel Xeon).", "searches for saddles and their ends with a learned potential, and not DFT (72 atoms): 14 s on one shared H100.", "rev-vdW-DF2 force constants of an adsorbate by finite differences in our DFT code, 2 runs (72 atoms): 886 to 899 s each on 16 vCPUs (Intel Xeon)."]}